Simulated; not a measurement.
{"formula": "Nb4SiC3", "space_group": "P6_3/mmc", "property": "electric field gradients and quadrupole couplings", "method": {"name": "r²SCAN", "program": "dft", "known_error": "In our tests on 74 crystals, 83 quadrupole couplings of various elements lay typically 10% from the measured ones, and within 25% four times in five, though small ones can be far off."}, "notes": ["The gradients are for atoms at rest. Vzz is the tensor's principal value of largest size. A coupling is the size of eQVzz/h, for the isotope's tabulated quadrupole moment Q (Stone, IAEA, INDC(NDS)-0833, 2021). A site's number counts its element's sites in the structure's order."], "caution": "Some of these results are doubtful; see the notes after them.", "structure": {"cell": {"a": 3.191, "c": 22.826}, "sites": [["Nb", "4e", 0, 0, 0.1653], ["Nb", "4f", "1/3", "2/3", 0.058], ["Si", "2c", "1/3", "2/3", 0.25], ["C", "2a", 0, 0, 0], ["C", "4f", "1/3", "2/3", 0.6135]], "relaxed_in": "r²SCAN", "starting_structure": "a calculated one from the Materials Project"}, "values": {"sites": {"Nb1": {"Vzz_1e21_V_per_m2": 2.51, "asymmetry": 0.0, "Vzz_axis": "along c", "isotope": "93Nb", "quadrupole_coupling_size_MHz": 19.4, "highest_NQR_line_MHz": 3.24}, "Nb2": {"Vzz_1e21_V_per_m2": -0.46, "asymmetry": 0.0, "Vzz_axis": "along c", "isotope": "93Nb", "quadrupole_coupling_size_MHz": 3.54, "highest_NQR_line_MHz": 0.591}, "Si": {"Vzz_1e21_V_per_m2": -5.76, "asymmetry": 0.0}, "C1": {"Vzz_1e21_V_per_m2": -0.2, "asymmetry": 0.0}, "C2": {"Vzz_1e21_V_per_m2": 0.07, "asymmetry": 0.0}}}, "ground_state": {"method": "r²SCAN", "program": "dft", "energy_above_hull_meV_per_atom": 55, "magnetic_order": "none"}, "notes_on_the_results": {"notes": ["By Löwdin's projections, Nb1's d orbitals hold 4.22 electrons, and dxy + dx²−y² − (dxz + dyz)/2 − dz² is −0.01, with z along the axis of Vzz; Nb2's d orbitals hold 3.92 electrons, and dxy + dx²−y² − (dxz + dyz)/2 − dz² is +0.01, with z along the axis of Vzz. These counts move charge from anions to cations, so they compare only between sites with like neighbours, and to about 0.03 electron. A positive imbalance makes Vzz more positive, but uneven p orbitals, which aren't counted, often outweigh it.", "At Si, C1 and C2, a coarser mesh of k-points may change the gradient by up to a quarter, or by 0.04 × 10²¹ V/m² where it is small."]}, "run_times": {"this_property": ["r²SCAN single point with electric field gradients, 2 runs (16 atoms): 6 s (768 k-points) and 9 s (1,200 k-points) on 16 vCPUs (AMD EPYC).", "r²SCAN single point (16 atoms, 768 k-points): 8 s on 16 vCPUs (AMD EPYC).", "Together these used 6.1 vCPU-minutes."]}}